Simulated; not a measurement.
{"formula": "C16H24O6", "space_group": "P-1", "property": "Bader charges", "method": {"name": "r²SCAN+rVV10, with Bader's analysis of the density", "program": "our DFT code", "known_error": "In our tests on over 100 crystals, our DFT code's and VASP's mean charges of an element differed by 0.01 e in the median, and by about 0.3 e at most, in perchlorates, where our DFT code's match a calculation with all the electrons."}, "notes": ["Sites are numbered by element in the order of the structure's list, and are given only where an element's atoms differ by 0.05 e or more.", "A Bader charge is not an oxidation state: in a salt it's usually smaller, and in an alloy it also counts how the atoms share the space.", "Our own script averages the atoms' charges, and gives any maximum of the density on a bond between two like atoms of a non-metal or metalloid to those atoms.", "The remaining notes are on the crystal's structure and ground state.", "In a crystal of molecules, the gap in r²SCAN+rVV10 was typically 35 to 45% narrower than by G₀W₀ in our tests."], "values": {"mean_charges_e": {"C": 0.33, "H": 0.08, "O": -1.2}, "charges_of_unlike_sites_e": {"C1": 0.59, "C2": -0.02, "C3": 0.03, "C4": 0.04, "C5": 0.08, "C6": 1.55, "C7": 0.42, "C8": -0.03, "H1": 0.01, "H2": 0.02, "H3": 0.64, "H4": 0.0, "H5": 0.05, "H6": 0.0, "H7": 0.05, "H8": 0.0, "H9": 0.07, "H10": 0.02, "H11": 0.06, "H12": 0.01, "O1": -1.21, "O2": -1.24, "O3": -1.16}, "mean_basin_volumes_Å3": {"C": 8.0, "H": 6.1, "O": 15.7}}, "structure": {"cell": {"a": 6.064, "b": 7.204, "c": 9.967, "alpha": 95.27, "beta": 102.37, "gamma": 116.08}, "sites": [["C", "2i", 0.0133, 0.1468, 0.1103], ["C", "2i", 0.1131, 0.3456, 0.6224], ["C", "2i", 0.15, 0.8919, 0.0188], ["C", "2i", 0.1828, 0.048, 0.1414], ["C", "2i", 0.2607, 0.2216, 0.6536], ["C", "2i", 0.2928, 0.7754, 0.0367], ["C", "2i", 0.416, 0.2963, 0.8067], ["C", "2i", 0.432, 0.2459, 0.5574], ["H", "2i", -0.0109, 0.329, 0.6904], ["H", "2i", -0.0059, 0.2915, 0.5133], ["H", "2i", 0.0787, 0.6593, 0.8149], ["H", "2i", 0.1234, 0.0534, 0.6366], ["H", "2i", 0.1505, 0.975, 0.2319], ["H", "2i", 0.2456, 0.5142, 0.6378], ["H", "2i", 0.2976, 0.2726, 0.8786], ["H", "2i", 0.3219, 0.2088, 0.4476], ["H", "2i", 0.3814, 0.176, 0.1783], ["H", "2i", 0.4138, 0.5915, 0.4188], ["H", "2i", 0.4465, 0.5357, 0.1696], ["H", "2i", 0.4814, 0.858, 0.4297], ["O", "2i", 0.0391, 0.281, 0.2207], ["O", "2i", 0.2782, 0.6429, 0.9416], ["O", "2i", 0.4431, 0.8214, 0.167]], "relaxed_in": "r²SCAN+rVV10", "starting_structure": "a measured one from the Crystallography Open Database"}, "ground_state": {"method": "r²SCAN+rVV10", "program": "our DFT code", "energy_above_hull_meV_per_atom": 135, "magnetic_order": "none"}, "notes_on_the_results": {"notes": ["The remaining notes are on the crystal's structure and ground state.", "Its volume ends 11% smaller than in the measured structure from which it began. The calculation leaves out thermal and zero-point expansion."]}, "run_times": {"this_property": ["Our DFT code, r²SCAN+rVV10 single point with Bader charges (46 atoms, 120 k-points): 25 s on 16 vCPUs (AMD EPYC)."]}}